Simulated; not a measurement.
{"formula": "B3S3Br3", "space_group": "P2_1/c", "property": "electric field gradients and quadrupole couplings", "method": {"name": "r²SCAN+rVV10", "program": "dft", "known_error": "In our tests on 74 crystals, 83 quadrupole couplings of various elements lay typically 10% from the measured ones, and within 25% four times in five, though small ones can be far off."}, "notes": ["The gradients are for atoms at rest. Vzz is the tensor's principal value of largest size. A coupling is the size of eQVzz/h, for the isotope's tabulated quadrupole moment Q (Stone, IAEA, INDC(NDS)-0833, 2021). A site's number counts its element's sites in the structure's order.", "The remaining notes are on the crystal's structure and ground state.", "In a crystal of molecules, the gap in r²SCAN+rVV10 was typically 35 to 45% narrower than by G₀W₀ in our tests."], "structure": {"cell": {"a": 13.724, "b": 4.012, "c": 17.821, "beta": 115.58}, "sites": [["B", "4e", 0.1215, 0.2098, 0.1664], ["B", "4e", 0.2612, 0.0294, 0.5941], ["B", "4e", 0.3345, 0.0218, 0.7746], ["S", "4e", 0.132, 0.2157, 0.5707], ["S", "4e", 0.2155, 0.2171, 0.7731], ["S", "4e", 0.3704, 0.588, 0.1919], ["Br", "4e", 0.012, 0.508, 0.3477], ["Br", "4e", 0.2869, 0.5596, -0.0017], ["Br", "4e", 0.4429, 0.5834, 0.3841]], "relaxed_in": "r²SCAN+rVV10", "starting_structure": "a measured one from the Crystallography Open Database"}, "values": {"sites": {"B1": {"Vzz_1e21_V_per_m2": 2.38, "asymmetry": 0.36, "isotope": "11B", "quadrupole_coupling_size_MHz": 2.34, "highest_NQR_line_MHz": 1.19}, "B2": {"Vzz_1e21_V_per_m2": 2.38, "asymmetry": 0.36, "isotope": "11B", "quadrupole_coupling_size_MHz": 2.33, "highest_NQR_line_MHz": 1.19}, "B3": {"Vzz_1e21_V_per_m2": 2.37, "asymmetry": 0.37, "isotope": "11B", "quadrupole_coupling_size_MHz": 2.33, "highest_NQR_line_MHz": 1.19}, "S1": {"Vzz_1e21_V_per_m2": 9.72, "asymmetry": 0.02, "isotope": "33S", "quadrupole_coupling_size_MHz": 16.3, "highest_NQR_line_MHz": 8.15}, "S2": {"Vzz_1e21_V_per_m2": 9.69, "asymmetry": 0.09, "isotope": "33S", "quadrupole_coupling_size_MHz": 16.3, "highest_NQR_line_MHz": 8.15}, "S3": {"Vzz_1e21_V_per_m2": 9.8, "asymmetry": 0.06, "isotope": "33S", "quadrupole_coupling_size_MHz": 16.5, "highest_NQR_line_MHz": 8.23}, "Br1": {"Vzz_1e21_V_per_m2": 46.5, "asymmetry": 0.47, "Vzz_axis": "towards a neighbouring B", "isotope": "79Br", "quadrupole_coupling_size_MHz": 347, "highest_NQR_line_MHz": 180}, "Br2": {"Vzz_1e21_V_per_m2": 46.6, "asymmetry": 0.43, "Vzz_axis": "towards a neighbouring B", "isotope": "79Br", "quadrupole_coupling_size_MHz": 348, "highest_NQR_line_MHz": 179}, "Br3": {"Vzz_1e21_V_per_m2": 46.3, "asymmetry": 0.41, "Vzz_axis": "towards a neighbouring B", "isotope": "79Br", "quadrupole_coupling_size_MHz": 346, "highest_NQR_line_MHz": 178}}}, "ground_state": {"method": "r²SCAN+rVV10", "program": "dft", "energy_above_hull_meV_per_atom": 0, "magnetic_order": "none"}, "notes_on_the_results": {"notes": ["By Löwdin's projections, Br1's p orbital along the axis of Vzz holds 1.38 electrons, and the two across it 1.87 each on average; Br2's p orbital along the axis of Vzz holds 1.38 electrons, and the two across it 1.87 each on average; Br3's p orbital along the axis of Vzz holds 1.38 electrons, and the two across it 1.87 each on average. These counts move charge from anions to cations, so they compare only between sites with like neighbours, and to about 0.03 electron. In our tests such counts followed large changes of a gradient, but not always those of about 10%.", "The remaining notes are on the crystal's structure and ground state.", "Its volume ends 6% smaller than in the measured structure from which it began. The calculation leaves out thermal and zero-point expansion."]}, "run_times": {"this_property": ["r²SCAN+rVV10 single point with electric field gradients (36 atoms, 56 k-points): 19 s on 16 vCPUs (AMD EPYC).", "r²SCAN+rVV10 single point (36 atoms, 56 k-points): 36 s on 16 vCPUs (AMD EPYC).", "Together these used 15 vCPU-minutes."]}}